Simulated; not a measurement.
{"formula": "ZnIrF6", "space_group": "R-3", "property": "phonon spectrum", "method": {"name": "harmonic phonons by finite displacements in r²SCAN", "program": "The DFT code for the forces and phonopy 4.13 for the interpolation, with our own scripts for the force constants and sums", "known_error": "In our tests of r²SCAN on magnetic insulators, mostly with a U, the highest optical frequency at Γ, without any longitudinal shift, was typically 1% from the measured one and at worst 35% (17 crystals), and the entropy, which lacks the spins' part, up to 22% too low (4)."}, "notes": ["The force constants are from frozen waves at 4 distinct wavevectors, on a superlattice that is at least 9 Å across.", "The LO–TO splitting is from Born charges and ε∞ found by perturbation theory with PBEsol+U, on the crystal as relaxed in PBEsol+U, with a U of 2.5 eV on Ir, so the longitudinal modes and the highest frequency are less sure than the rest.", "On a superlattice under 10 Å across the displacements may be off by 5% or more, since it has few of the long waves on which they rest.", "The sums over the modes are given whether or not the crystal survives to each temperature, and leave out anharmonicity, thermal expansion and the spins' part.", "An instability between the calculated wavevectors could be missed, as could a weak one to a uniform strain.", "The Debye temperature is that of a Debye spectrum with the same mean frequency, and can lie far from the usual one, which rests on the sound waves.", "The dispersion's lines are in the reciprocal axes of the conventional cell, and run from Γ up to the wave that doubles the primitive cell. A point with * is interpolated, which is least sure for the lowest branches, and can make a real mode imaginary. At ζ = 0 the longitudinal modes have their shift for that direction. On a superlattice under 10 Å across, a low mode with * can be off by half or more, as one was in our test of HfVGe.", "Wavevectors q are in the reciprocal axes of the conventional cell.", "The values leave out spin–orbit coupling.", "The remaining notes are on the crystal's structure and ground state.", "With spin–orbit coupling a gap in r²SCAN is usually too narrow, so it needn't be nearer the real one than the gap without.", "The magnetic orders were compared without spin–orbit coupling, which is strong on Ir, and can change which is lowest.", "r²SCAN can choose the wrong magnetic order, or give one to a crystal that really has none."], "caution": "The crystal's structure or ground state is in some doubt; see the notes after the results.", "structure": {"cell": {"a": 4.993, "c": 13.801}, "sites": [["Zn", "3a", 0, 0, 0], ["Ir", "3b", 0, 0, 0.5], ["F", "18f", 0.0097, 0.3592, 0.2491]], "relaxed_in": "r²SCAN", "starting_structure": "a calculated one, made by putting other elements into a structure from the Materials Project or the Crystallography Open Database and relaxing it with the learned potential PET-OMat"}, "values": {"has_imaginary_modes": false, "highest_frequency_cm-1": 650, "optical_frequencies_at_gamma_cm-1": [137, 137, 166, 166, 178, 203, 203, 229, 230, 230, 234, 245, 340, 341, 341, 357, 357, 550, 551, 551, 637], "frequencies_at_zone_boundary_cm-1": {"q = (0, 1/2, 1)": [58, 62, 86, 121, 129, 167, 170, 170, 175, 213, 217, 225, 233, 246, 253, 330, 342, 349, 351, 517, 551, 560, 573, 610], "q = (0, 0, 3/2)": [84, 84, 85, 85, 122, 134, 156, 156, 207, 208, 208, 246, 269, 269, 301, 313, 313, 330, 381, 381, 525, 525, 615, 650], "q = (1/2, 0, 1/2)": [84, 86, 90, 100, 102, 116, 137, 174, 196, 199, 228, 251, 268, 287, 300, 301, 309, 337, 377, 435, 528, 530, 626, 636]}, "dispersion_cm-1": {"(ζ, 0, 0)": {"ζ = 0": [0, 0, 0, 137, 137, 166, 178, 190, 203, 206, 229, 230, 230, 234, 245, 340, 341, 354, 357, 357, 550, 551, 631, 637], "ζ = 3/8*": [57, 60, 97, 106, 114, 139, 157, 170, 194, 201, 235, 240, 250, 260, 291, 309, 335, 337, 383, 408, 537, 549, 623, 632], "ζ = 3/4*": [41, 81, 98, 100, 115, 138, 159, 172, 194, 200, 222, 242, 255, 277, 289, 310, 316, 342, 380, 411, 528, 552, 616, 630], "ζ = 9/8*": [51, 60, 99, 105, 116, 153, 160, 162, 198, 209, 215, 244, 251, 266, 286, 312, 328, 336, 363, 404, 532, 540, 616, 641], "ζ = 3/2": [58, 62, 86, 121, 129, 167, 170, 170, 175, 213, 217, 225, 233, 246, 253, 330, 342, 349, 351, 517, 551, 560, 573, 610]}, "(ζ, ζ, 0)": {"ζ = 0": [0, 0, 0, 137, 137, 166, 178, 190, 203, 206, 229, 230, 230, 234, 245, 340, 341, 354, 357, 357, 550, 551, 631, 637], "ζ = 1/6*": [26, 66, 72, 110, 130, 153, 168, 170, 194, 204, 228, 236, 241, 266, 275, 321, 328, 346, 375, 393, 536, 558, 623, 635], "ζ = 1/4*": [45, 85, 94, 100, 116, 129, 158, 169, 192, 211, 234, 236, 244, 282, 294, 303, 316, 341, 389, 419, 529, 563, 617, 627], "ζ = 1/3*": [61, 70, 89, 113, 120, 131, 155, 169, 187, 218, 228, 234, 247, 275, 277, 314, 322, 337, 385, 451, 535, 566, 605, 619], "ζ = 1/2": [58, 62, 86, 121, 129, 167, 170, 170, 175, 213, 217, 225, 233, 246, 253, 330, 342, 349, 351, 517, 551, 560, 573, 610]}, "(0, 0, ζ)": {"ζ = 0": [0, 0, 0, 137, 137, 166, 166, 203, 203, 207, 229, 230, 230, 244, 245, 341, 341, 346, 357, 357, 551, 551, 636, 637], "ζ = 3/8*": [22, 22, 35, 132, 132, 166, 166, 195, 203, 203, 226, 236, 236, 243, 258, 334, 334, 345, 363, 363, 548, 548, 629, 643], "ζ = 3/4*": [45, 45, 69, 119, 119, 162, 162, 175, 204, 204, 218, 245, 249, 249, 277, 324, 324, 340, 372, 372, 539, 539, 622, 647], "ζ = 9/8*": [66, 66, 100, 102, 102, 153, 158, 158, 207, 207, 210, 246, 263, 263, 294, 316, 316, 334, 378, 378, 530, 530, 617, 649], "ζ = 3/2": [84, 84, 85, 85, 122, 134, 156, 156, 207, 208, 208, 246, 269, 269, 301, 313, 313, 330, 381, 381, 525, 525, 615, 650]}}, "density_of_states": {"bin_width_cm-1": 40, "percent_of_modes": [1, 7, 9, 9, 11, 11, 12, 6, 10, 4, 2, 1, 0, 7, 2, 7, 0]}, "mean_frequency_cm-1": 278, "mean_frequency_by_element_cm-1": {"Zn": 180, "Ir": 194, "F": 309}, "debye_temperature_of_the_mean_frequency_K": 534, "widest_gap_cm-1": 8, "branch_groups": [{"branches": 20, "range_cm-1": [0, 517], "kinetic_energy_percent": {"F": 72, "Zn": 15, "Ir": 13}}, {"branches": 4, "range_cm-1": [525, 650], "kinetic_energy_percent": {"F": 88, "Ir": 11}}], "zero_point_energy_meV_per_atom": 51.8, "vibrational_free_energy_meV_per_atom": {"50 K": 51, "100 K": 49, "200 K": 36, "298 K": 15, "600 K": -91, "1000 K": -287}, "vibrational_entropy_J_per_K_mol_atoms": {"50 K": 2.3, "100 K": 7.3, "200 K": 17.2, "298 K": 24.9, "600 K": 40.7, "1000 K": 53.1}, "isochoric_heat_capacity_J_per_K_mol_atoms": {"50 K": 4.3, "100 K": 10.6, "200 K": 17.8, "298 K": 20.9, "600 K": 23.8, "1000 K": 24.5}, "isochoric_specific_heat_at_298_K_J_per_g_K": 0.45, "mean_on_site_force_constant_N_per_m": {"Zn": 155, "Ir": 790, "F": 137}, "rms_displacement_along_one_axis_at_298_K_Å": {"Zn": 0.11, "Ir": 0.094, "F": 0.128}, "rms_displacement_along_one_axis_at_0_K_Å": {"Zn": 0.044, "Ir": 0.031, "F": 0.064}, "rms_displacement_by_axis_at_298_K_Å": {"Zn": {"c": 0.101, "perpendicular to c": 0.114}, "Ir": {"c": 0.086, "perpendicular to c": 0.098}, "F": {"c": 0.127, "perpendicular to c": 0.128}}}, "ground_state": {"method": "r²SCAN", "program": "dft", "energy_above_hull_meV_per_atom": 0, "magnetic_order": "ferromagnetic", "kind_of_order_is_decided_in_this_method": false}, "notes_on_the_results": {"notes": ["The optical frequencies at Γ are without the shift of the longitudinal modes, which takes none above the highest.", "The zone's boundary is listed only where a wave doubles the cell. The softest mode there has 56% of its kinetic energy on Ir, 23% on F and 21% on Zn.", "The forces are those of its calculated ferromagnetic order at 0 K.", "The remaining notes are on the crystal's structure and ground state.", "The magnetic order is undecided, since the lowest states are too close to rank with confidence.", "Without a U, the gap in r²SCAN of a compound with moments on an open d shell can be several times too narrow.", "Spin–orbit coupling takes the ground state's largest spin moment from 0.52 to 0.30 μB."]}, "run_times": {"this_property": ["r²SCAN single point, 43 runs (spin-polarised): from 13 s (8 atoms, 648 k-points) to 79 s (16 atoms, 324 k-points) on 16 vCPUs (AMD EPYC), summing to 37 min.", "PBEsol+U single point, 6 runs (8 atoms, spin-polarised): from 5 s (98 k-points) to 14 s (432 k-points) on 4 vCPUs (AMD EPYC), summing to 46 s.", "PBEsol+U search for the lowest filling of the orbitals, 2 runs (8 atoms, 3×3×3 k-mesh, spin-polarised, light settings): 3 to 13 s each on 4 vCPUs (AMD EPYC).", "PBEsol+U relaxation (8 atoms, 6×6×6 k-mesh, spin-polarised, 6 steps): 18 s on 4 vCPUs (AMD EPYC).", "PBEsol+U single point with band energies (8 atoms, 432 k-points, bands at 247 k-points, spin-polarised): 8 s on 16 vCPUs (AMD EPYC).", "PBEsol+U single point with band energies (8 atoms, 432 k-points, bands at 26 k-points, spin-polarised): 11 s on 4 vCPUs (AMD EPYC).", "PBEsol+U DFPT permittivity and Born charges with their ground state (8 atoms, 6×6×6 k-mesh, further k-points of its own for the field's response, spin-polarised): 19 s on 16 vCPUs (AMD EPYC).", "phonopy, phonon spectrum and thermal properties from given force constants (8 atoms): 4 s on 4 vCPUs (AMD EPYC).", "phonopy, phonon density of states from given force constants (8 atoms): 3 s on 4 vCPUs (AMD EPYC).", "phonopy, phonon dispersion from given force constants (8 atoms): 2 s on 4 vCPUs (AMD EPYC).", "Together these used 10 vCPU-hours."]}}